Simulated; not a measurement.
{"formula": "TlSbO3", "space_group": "P-31c", "property": "large polarons", "method": {"name": "r²SCAN+rVV10, by Fröhlich's model and Feynman's solution of it, from the band masses, the Born charges and the vibrations at Γ, with the response to a field in r²SCAN", "program": "dft", "known_error": "In our tests on six simple semiconductors and halides, the electrons' coupling lay within 20% of the value that follows from measurements in five (listed by Devreese, arXiv:cond-mat/0004497) and was half of it in CuCl (whose measured phonon we took from memory), and holes, edges of d or f bands and compounds of Pb, Bi or Po weren't tested."}, "notes": ["Spin–orbit coupling is left out. Where an edge is made of the levels of Tl or Sb, other than s levels, it can change that carrier's mass severalfold, and the other values change with the mass.", "Masses are in electron masses, at the polar phonons' energy from each band edge, and α is the Fröhlich coupling. The model leaves out short-range forces, which can trap a carrier whatever its α.", "Here k is in the reciprocal vectors of the cell that is given.", "The remaining notes are on the crystal's structure and ground state.", "The gap in r²SCAN+rVV10 is typically 20 to 30% too narrow, by our tests."], "values": {"electron_frohlich_coupling": 3.66, "electron_polaron_binding_meV": 158, "electron_polaron_mass_m_e": 4.2, "hole_frohlich_coupling": 2.53, "hole_polaron_binding_meV": 107, "hole_polaron_mass_m_e": 1.3, "mean_longitudinal_polar_phonon_meV": 41}, "structure": {"cell": {"a": 5.322, "c": 14.044}, "sites": [["Tl", "4f", "1/3", "2/3", 0.5628], ["Sb", "2a", 0, 0, 0.25], ["Sb", "2c", "1/3", "2/3", 0.25], ["O", "12i", 0.0477, 0.3333, 0.1711]], "relaxed_in": "r²SCAN+rVV10", "starting_structure": "a calculated one from the Open Quantum Materials Database"}, "ground_state": {"method": "r²SCAN+rVV10", "program": "dft", "energy_above_hull_meV_per_atom": 0, "magnetic_order": "none"}, "notes_on_the_results": {"notes": ["ε∞ is 4.24 and ε₀ is 10.6, and 1/ε∞ − 1/ε₀, as a mean over directions, is 0.141. The longitudinal polar modes that screen most lie between 12 and 81 meV. One mean stands for them only roughly.", "Electrons, at a point near k = (0.13, 0, 0): the conductivity mass is 1.6, and α uses ⟨√m⟩² = 1.7. Summed over the polar modes, α is 3.66, and with a mean phonon of 41 meV the length √(ħ/2mω) is 7.4 Å. The polaron is bound by 158 meV, and its mass is 4.2. With the band's anisotropy, the coupling is taken to add to the polaron's mass as α = 4.15 would in a round band. By direction and band, the masses run from about 0.97 to 3.9 or more, so one mass stands for them only roughly. Another valley at a point near k = (0.33, 0.33, 0.27), 0.13 eV further from the gap, is left out. At Γ the conduction bands are within 0.03 eV of this edge, which a parabola with that conductivity mass wouldn't be, so the electrons' values are rough.", "Holes, at Γ: the conductivity mass is 0.80, and α uses ⟨√m⟩² = 0.81. Summed over the polar modes, α is 2.53, and with a mean phonon of 41 meV the length √(ħ/2mω) is 10.8 Å. The polaron is bound by 107 meV, and its mass is 1.3."]}, "run_times": {"this_property": ["r²SCAN+rVV10 finite-difference Γ-point phonons with their ground state (20 atoms, 50 k-points): 2.0 min on 16 vCPUs (Intel Xeon).", "r²SCAN DFPT permittivity and Born charges with their ground state (20 atoms, 50 k-points, further k-points of its own for the field's response): 35 s on 16 vCPUs (Intel Xeon).", "r²SCAN+rVV10 single point with band energies, 4 runs (20 atoms, 48 k-points): from 7 s (bands at 21 k-points) to 37 s (bands at 203 k-points) on 16 vCPUs, summing to 70 s.", "r²SCAN+rVV10 single point with band energies (20 atoms, 48 k-points, bands at 12 k-points): 18 s on 4 vCPUs (Intel Xeon).", "Together these used 61 vCPU-minutes."]}}